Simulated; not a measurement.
{"formula": "Ta3InB2", "space_group": "P6_3/mmc", "property": "Bader charges", "method": {"name": "r²SCAN, with Bader's analysis of the density", "program": "our DFT code", "known_error": "In our tests on over 100 crystals, our DFT code's and VASP's mean charges of an element differed by 0.01 e in the median, and by about 0.3 e at most, in perchlorates, where our DFT code's match a calculation with all the electrons."}, "notes": ["Sites are numbered by element in the order of the structure's list, and are given only where an element's atoms differ by 0.05 e or more.", "A Bader charge is not an oxidation state: in a salt it's usually smaller, and in an alloy it also counts how the atoms share the space.", "Our own script averages the atoms' charges, and gives any maximum of the density on a bond between two like atoms of a non-metal or metalloid to those atoms.", "Electrons between the atoms, as in an electride, count as an atom's unless the density has a maximum there.", "The values leave out spin–orbit coupling."], "values": {"mean_charges_e": {"Ta": 1.34, "In": -0.54, "B": -1.74}, "charges_of_unlike_sites_e": {"Ta1": 1.59, "Ta2": 1.21}, "mean_basin_volumes_Å3": {"Ta": 14.0, "In": 23.5, "B": 12.1}}, "structure": {"cell": {"a": 3.266, "c": 19.427}, "sites": [["Ta", "2a", 0, 0, 0], ["Ta", "4f", "1/3", "2/3", 0.1276], ["In", "2b", 0, 0, 0.25], ["B", "4f", "1/3", "2/3", 0.5689]], "relaxed_in": "r²SCAN", "starting_structure": "a calculated one from the Open Quantum Materials Database"}, "ground_state": {"method": "r²SCAN", "program": "our DFT code", "energy_above_hull_meV_per_atom": 73, "magnetic_order": "none"}, "run_times": {"this_property": ["Our DFT code, r²SCAN single point with Bader charges (12 atoms, 675 k-points): 29 s on 4 vCPUs (Intel Xeon)."]}}